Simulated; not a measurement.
{"formula": "TiRh3", "space_group": "Pm-3m", "property": "relaxed structure and ground state", "method": {"name": "vdW-DF2", "program": "VASP 6.6.1", "in_general": "The crystal is relaxed with density functional theory in VASP, a plane-wave PAW code, using vdW-DF2, a nonlocal van der Waals functional, with spin. DFT starts from a learned potential's guess (PET-MAD or PET-OMat) where that lies near the starting structure, and from the starting structure too where the guess goes far. A few collinear magnetic orders are tried wherever a moment survives, and the relaxation keeps the starting symmetry unless such an order lowers it. All this is at 0 K, for perfectly ordered crystals, without zero-point energy, spin–orbit coupling or a Hubbard U. VASP gives the energies, forces and stresses, and our own optimiser moves the atoms and the cell, with the stress corrected for the finite cutoff."}, "values": {"volume_Å3_per_atom": 15.38, "density_g_per_cm3": 9.63, "formation_energy_eV_per_atom": -0.613, "band_gap_eV": 0.0, "magnetic_order": "none"}, "structure": {"cell": {"a": 3.947}, "sites": [["Ti", "1a", 0, 0, 0], ["Rh", "3c", 0, 0.5, 0.5]], "relaxed_in": "vdW-DF2", "starting_structure": "a measured one from the Crystallography Open Database", "before_relaxation": {"space_group": "Pm-3m", "cell": {"a": 3.822}, "sites": [["Ti", "1a", 0, 0, 0], ["Rh", "3c", 0, 0.5, 0.5]]}}, "measured": ["Measured at an unlisted temperature: a = 3.822 Å (Transactions of the American Institute of Mining, Metallurgical and Petroleum Engineers 215, 976, 1959; COD 1537861). The relaxed volume is 10.1% larger."], "notes_on_the_results": {"notes": ["Relaxed TiRh₃: space group Pm-3m, 4 atoms in the primitive cell, 15.38 Å³ per atom, 9.63 g/cm³", "Neighbours: Ti has 12 Rh at 2.79 Å [cuboctahedron]. Rh has 4 Ti at 2.79 Å and 8 Rh at 2.79 Å [cuboctahedron]. The shortest Ti–Ti distance is 3.95 Å.", "Formation energy: −0.613 eV per atom, from hcp Ti (space group P6_3/mmc) and fcc Rh (space group Fm-3m).", "Magnetism: no moments. No lower state came from starting with parallel or opposed spins.", "Band gap (vdW-DF2): none, so it is a metal. The density of states at the Fermi level, averaged over about 0.1 eV, is 1.01 per eV per atom."]}, "run_times": {"this_calculation": ["VASP, vdW-DF2 single point, 9 runs (light settings): from 20 s (4 atoms, 432 k-points) to 98 s (8 atoms, 6×6×6 k-mesh, spin-polarised) on 16 vCPUs, summing to 7.8 min.", "The learned potential PET-OMat, finite-difference Hessian to precondition DFT's relaxation, 2 runs (4 atoms): 7 s each on 4 vCPUs (Intel Xeon).", "VASP, vdW-DF2 relaxation, 2 runs (4 atoms, 3 steps): 56 s (500 k-points) and 1.9 min (2,048 k-points) on 16 vCPUs (AMD EPYC).", "VASP, vdW-DF2 single point with band energies (4 atoms, 686 k-points, bands at 100 k-points): 35 s on 16 vCPUs (AMD EPYC).", "Together these used 3.0 vCPU-hours."]}}